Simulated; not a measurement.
{"formula": "UVP", "space_group": "Pnma", "property": "orbital make-up of the electronic states", "method": {"name": "r²SCAN, with Löwdin's projections of the states", "program": "our DFT code", "known_error": "In our tests on 61 crystals, our DFT code and VASP agreed within 0.05 eV on a centre and 1 point on a share nine times in ten, but another choice of orbitals often changes a share by 10 to 60% of itself, and typically moves a centre by 0.1 eV, or by 0.3 for an early metal's d and 0.7 for a metal's p."}, "notes": ["Our DFT code projects the states on free atoms' orbitals, made orthogonal by Löwdin's method, and our own script averages over energy, so counts and shares are approximate.", "A shell's centre is the mean energy of the middle 80% of its filled states, over all its element's atoms, and its marks are the means around their 10% and 90% points. Its count includes its share of the bonds, so a formally empty shell has one too.", "Energies are from the Fermi level, and states are counted down to −12 eV, or −17 for U 6d, V 3d and P 3p. A shell may have gaps between its marks, so its centre is a mean and needn't be a level. Weight in a distant band can pull a mark far out, and the centre too.", "In reality the 5f states of U are much changed by spin–orbit coupling and by correlation, which are left out, so their figures are only a rough guide.", "Densities of states are of both spins, and are converged to about 5%, except beside narrow peaks and in dips. Those at the Fermi level are averaged over about 0.1 eV, so beside a steep edge they take in its tail.", "The rest of the states lies in shells that aren't named, such as most elements' outer s, or in no orbital, as between the atoms. Most metals' empty p shells aren't projected on, so their neighbours' counts and shares take in part of that weight.", "The d shell of U is wide enough to take in part of the neighbours' states, so its weight in the filled states and at the Fermi level can be too high.", "The remaining notes are on the crystal's structure and ground state.", "A partly filled 5f shell has several states in r²SCAN, and a calculation can end in one that is up to 0.1 eV per atom above the lowest, with another gap and another ranking of the magnetic orders. In our tests, r²SCAN's volumes for metals with moments on uranium ran from 4% too small to 7% too large.", "DFT can miss strong correlation in the 5f bands of uranium, so the real states at the Fermi level may be quite different.", "r²SCAN can give a metal moments that are too large, or that the real one lacks, and can choose the wrong order."], "caution": "The crystal's structure or ground state is in some doubt; see the notes after the results.", "structure": {"cell": {"a": 7.269, "b": 3.486, "c": 7.562}, "sites": [["U", "4c", 0.0168, 0.25, 0.1268], ["V", "4c", 0.1254, 0.25, 0.5676], ["P", "4c", 0.2985, 0.25, 0.8581]], "relaxed_in": "r²SCAN", "starting_structure": "a calculated one from the Alexandria database"}, "values": {"filled_shells": {"U 6d": {"electrons_per_atom": 2.9, "centre_eV": null, "lower_mark_eV": null, "upper_mark_eV": -0.8}, "U 5f": {"electrons_per_atom": 3.1, "centre_eV": -1.02, "lower_mark_eV": -3.1, "upper_mark_eV": -0.2}, "V 3d": {"electrons_per_atom": 3.9, "centre_eV": -1.68, "lower_mark_eV": -4.6, "upper_mark_eV": -0.4}, "P 3p": {"electrons_per_atom": 3.3, "centre_eV": -4.28, "lower_mark_eV": -5.6, "upper_mark_eV": -2.6}}, "states_at_the_fermi_level_per_eV_per_atom": 0.86, "mean_states_per_eV_per_atom_in_ranges_from_the_fermi_level": {"−1.5 to 0 eV": 1.26, "−0.3 to 0 eV": 1.04, "0 to 0.3 eV": 0.84, "0 to 1.5 eV": 1.6}, "shares_at_the_fermi_level_percent": {"U 5f": 53, "V 3d": 31, "U 6d": 10, "P 3p": 2, "the rest": 4}, "states_at_the_fermi_level_per_eV_per_atom_of_its_element": {"U 6d": 0.25, "U 5f": 1.37, "V 3d": 0.8, "P 3p": 0.052}}, "ground_state": {"method": "r²SCAN", "program": "our DFT code", "energy_above_hull_meV_per_atom": 73, "magnetic_order": "ferromagnetic", "kind_of_order_is_decided_in_this_method": false}, "notes_on_the_results": {"notes": ["Part of U 6d lies far down, among the s bands, which pull its lower mark down to −8.6 eV, and can pull its centre too, which comes out at −3.27 eV, so neither is given as a value.", "Within 1.5 eV of the Fermi level the density of states, per eV and atom and averaged over about 0.1 eV, is highest (2.68) at +1.35 eV. Within 1.5 eV of the Fermi level it is lowest (0.80) at +0.10 eV.", "The remaining notes are on the crystal's structure and ground state.", "The ground state's moments on uranium are the spins alone, without the orbital moments that spin–orbit coupling brings. The real moments on uranium, and their order, may be quite different, and in many such metals they vanish.", "The magnetic order is undecided, since the lowest states are too close to rank with confidence."]}, "run_times": {"this_property": ["Our DFT code, r²SCAN single point with density of states (12 atoms, 250 k-points, 1,539-point k-mesh for the density of states, spin-polarised): 47 s on 16 vCPUs (AMD EPYC)."]}}